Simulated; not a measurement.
{"series": "HfCpCl2* → HfCpCl* + Cl* (Cp is cyclopentadienyl, C5H5), on the clean faces of conductors", "what_changes": "the face", "about": "These values are gathered from the members' own records, and the series may have further members that aren't given here. A pair of members is compared in the methods that have both. The methods disagree on it if two put it in opposite orders, each by more than any stated margin, and it's otherwise too close to tell if one is within that margin. Signs are counted likewise. A percentage is null where the mean size is within the margin. Agreement between methods doesn't show that they're right.", "quantities": [{"quantity": "the reaction's energy, in eV", "methods_and_checks": ["Plane-wave PAW DFT. rev-vdW-DF2 made the structures and vibrations, from starts that learned potentials proposed, and r²SCAN+rVV10, optB88-vdW and RPBE are single points on those structures. optB88-vdW is close kin to rev-vdW-DF2, so their agreement shows little, and RPBE has no dispersion, so it binds large fragments too weakly. A star marks what is adsorbed. Each fragment is alone in its cell on a clean face, where a film that grows is crowded and rough. Energies are electronic, with no zero-point energy unless they say so. Against 9 binding energies of H, O and small molecules on Ru, Rh and Ir, derived from measurements, the mean absolute error was 0.33 eV (29% of the mean size) in rev-vdW-DF2, 0.49 (43%) in r²SCAN+rVV10, 0.33 (29%) in optB88-vdW and 0.29 (25%) in RPBE. In rev-vdW-DF2, all of them were too strong. RPBE's error is mostly that of NH₃ and two alkanes, which it binds too weakly or not at all. In rev-vdW-DF2, 7 differences between them of over 0.2 eV (0.61 on average) were 25% off, and 100% had the right sign. So rev-vdW-DF2 missed our pass mark (0.2 eV and 25%, with differences under 50% off and 85% right in sign). Trends between faces are barely tested. No measured case had a halogen, a precursor or a large ligand, or was on Mo or a compound. In all 26 whole reactions that were checked against tabulated enthalpies (of metal halides, carbonyls and RuO₄), all four methods put the way from the gaseous precursor to the film too far uphill, by a mean 1.6 to 1.9 eV a molecule (47% to 57% of the mean size). Their spread doesn't show this error, and how it's shared among the steps is unknown."], "members": [{"member": "HfN(100)", "rev-vdW-DF2": 0.04, "r²SCAN+rVV10": -0.1, "optB88-vdW": -0.01, "RPBE": -0.15}, {"member": "HfSi(210)", "rev-vdW-DF2": 0.42, "r²SCAN+rVV10": 0.49, "optB88-vdW": 0.45, "RPBE": 0.38}], "agreement": {"margin": 0.05, "all methods but RPBE": {"on_each_member's_sign": {"agree": 1, "disagree": 0, "too_close_to_tell": 1}, "on_each_pair's_order": {"agree": 1, "disagree": 0}}, "all methods": {"on_each_member's_sign": {"agree": 1, "disagree": 0, "too_close_to_tell": 1}, "on_each_pair's_order": {"agree": 1, "disagree": 0}}, "r²SCAN+rVV10 against rev-vdW-DF2": {"on_each_member's_sign": {"agree": 1, "disagree": 0, "too_close_to_tell": 1}, "on_each_pair's_order": {"agree": 1, "disagree": 0}, "mean_difference": -0.035, "mean_absolute_difference_as_percent_of_the_mean_size": 45.7, "mean_absolute_difference_in_changes_between_members_as_percent_of_their_mean_size": 55.3}, "optB88-vdW against rev-vdW-DF2": {"on_each_member's_sign": {"agree": 1, "disagree": 0, "too_close_to_tell": 1}, "on_each_pair's_order": {"agree": 1, "disagree": 0}, "mean_difference": -0.01, "mean_absolute_difference_as_percent_of_the_mean_size": 17.4, "mean_absolute_difference_in_changes_between_members_as_percent_of_their_mean_size": 21.1}, "RPBE against rev-vdW-DF2": {"on_each_member's_sign": {"agree": 1, "disagree": 0, "too_close_to_tell": 1}, "on_each_pair's_order": {"agree": 1, "disagree": 0}, "mean_difference": -0.115, "mean_absolute_difference_as_percent_of_the_mean_size": 50.0, "mean_absolute_difference_in_changes_between_members_as_percent_of_their_mean_size": 39.5}}}, {"quantity": "the barrier, as the rise from the reactants to the highest of them, the top and the products, in eV", "methods_and_checks": ["Plane-wave PAW DFT. rev-vdW-DF2 made the structures and vibrations, from starts that learned potentials proposed, and r²SCAN+rVV10, optB88-vdW and RPBE are single points on those structures. optB88-vdW is close kin to rev-vdW-DF2, so their agreement shows little, and RPBE has no dispersion, so it binds large fragments too weakly. A star marks what is adsorbed. Each fragment is alone in its cell on a clean face, where a film that grows is crowded and rough. Energies are electronic, with no zero-point energy unless they say so. Against 15 barriers of small molecules on Ru, Rh, Ir and NiAl, derived from measurements (three are those of functionals that match molecular beams, one of them RPBE), the mean absolute error was 0.41 eV (46% of the mean size) in rev-vdW-DF2, 0.50 (55%) in r²SCAN+rVV10, 0.35 (39%) in optB88-vdW and 0.16 (18%) in RPBE. On average rev-vdW-DF2 put the 7 from the gas 0.56 eV (77%) too low, the 5 splittings on the surface 0.29 eV (31%) too low and the 3 recombinations 0.28 eV (22%) too high. In rev-vdW-DF2, 29 differences between them of over 0.2 eV (0.87 on average) were 58% off, and 86% had the right sign. So rev-vdW-DF2 missed our pass mark (0.2 eV and 25%, with differences under 50% off and 85% right in sign). RPBE met it. Trends between faces are barely tested. No measured case had a halogen, a precursor or a large ligand, or was on Mo or a silicide. In all 26 whole reactions that were checked against tabulated enthalpies (of metal halides, carbonyls and RuO₄), all four methods put the way from the gaseous precursor to the film too far uphill, by a mean 1.6 to 1.9 eV a molecule (47% to 57% of the mean size). Their spread doesn't show this error, and how it's shared among the steps is unknown."], "members": [{"member": "HfN(100)", "rev-vdW-DF2": 0.48, "r²SCAN+rVV10": 0.44, "optB88-vdW": 0.44, "RPBE": 0.53}, {"member": "HfSi(210)", "note": "The minimum just after the top lies 0.20 eV below the products apart, so the way back from there is that much higher.", "rev-vdW-DF2": 0.61, "r²SCAN+rVV10": 0.71, "optB88-vdW": 0.66, "RPBE": 0.76}], "agreement": {"margin": 0.05, "all methods but RPBE": {"on_each_member's_sign": {"agree": 2, "disagree": 0}, "on_each_pair's_order": {"agree": 1, "disagree": 0}}, "all methods": {"on_each_member's_sign": {"agree": 2, "disagree": 0}, "on_each_pair's_order": {"agree": 1, "disagree": 0}}, "r²SCAN+rVV10 against rev-vdW-DF2": {"on_each_member's_sign": {"agree": 2, "disagree": 0}, "on_each_pair's_order": {"agree": 1, "disagree": 0}, "mean_difference": 0.03, "mean_absolute_difference_as_percent_of_the_mean_size": 12.8, "mean_absolute_difference_in_changes_between_members_as_percent_of_their_mean_size": 107.7}, "optB88-vdW against rev-vdW-DF2": {"on_each_member's_sign": {"agree": 2, "disagree": 0}, "on_each_pair's_order": {"agree": 1, "disagree": 0}, "mean_difference": 0.005, "mean_absolute_difference_as_percent_of_the_mean_size": 8.3, "mean_absolute_difference_in_changes_between_members_as_percent_of_their_mean_size": 69.2}, "RPBE against rev-vdW-DF2": {"on_each_member's_sign": {"agree": 2, "disagree": 0}, "on_each_pair's_order": {"agree": 1, "disagree": 0}, "mean_difference": 0.1, "mean_absolute_difference_as_percent_of_the_mean_size": 18.3, "mean_absolute_difference_in_changes_between_members_as_percent_of_their_mean_size": 76.9}}}]}